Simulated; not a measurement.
{"formula": "PtS2", "space_group": "R-3m", "property": "point defect", "of": {"defect": "O on S's site"}, "method": {"name": "r²SCAN+rVV10 supercell at one k-point, searched from several starting structures in PBEsol, corrected for its size, and set against HSE06's band edges", "program": "VASP 6.6.1, with our DFT code for the band edges and the permittivity, and pydefect 0.10.1 for the correction"}, "notes": ["Charges from +2 to −2 were calculated, in a supercell of 48 atoms whose images lie 9.8 Å apart. There, at one mean-value k-point, away from Γ, VASP relaxed 16 defect structures with PBEsol, and then, with r²SCAN+rVV10, the best at each charge that the defect held. A relaxation stops, often at its first step in the second functional, once it is predicted to gain under 4 meV more in the first or 8 meV in the second, and that gain is counted. One that runs out of steps may have up to 50 meV left. The size correction (after Kumagai and Oba) uses a static permittivity of 6.2 to 15.1 by axis.", "O₂ is taken as no richer than at 1000 K and 1 bar, and all else is at 0 K.", "An electron that might trap itself beside it wasn't sought. Only the nearest neighbours are listed, so longer bonds may be left out.", "The remaining notes are on the crystal's structure and ground state.", "The gap in r²SCAN+rVV10 is typically 20 to 30% too narrow, by our tests."], "caution": "Some of these results are doubtful; see the notes after them.", "values": {"host_band_gap_eV": 1.76, "stable_charges": [0], "transition_levels": [], "formation_energy_with_fermi_level_at_valence_band_top_eV": {"0": 1.25, "-1": 3.08}, "formation_energy_with_fermi_level_in_mid_gap_eV": 1.25, "growth_for_these_energies": {"favours_the_defect": "most", "chemical_potentials_from_elements_at_0_K_eV": {"O": -1.47, "S": -0.27}, "in_equilibrium_with": ["solid PtS from the Materials Project", "solid SO₂ from the Materials Project"]}}, "structure": {"cell": {"a": 3.529, "c": 16.569}, "sites": [["Pt", "3a", 0, 0, 0], ["S", "6c", 0, 0, 0.2583]], "relaxed_in": "r²SCAN+rVV10", "starting_structure": "a calculated one from the Open Quantum Materials Database"}, "ground_state": {"method": "r²SCAN+rVV10", "program": "our DFT code", "energy_above_hull_meV_per_atom": 9, "magnetic_order": "none"}, "notes_on_the_results": {"notes": ["Aligned by the mean electrostatic potential, HSE06's valence-band top lies 0.34 eV below r²SCAN+rVV10's, and its conduction-band bottom 0.28 eV above r²SCAN+rVV10's, whose gap is 1.14 eV with the supercell's settings. These values leave out spin–orbit coupling, which widens the ground state's gap by 0.02 eV. Unless it is said below, a deep level stays put while those edges move, so its depth changes by that edge's shift.", "The defect is neutral at every Fermi level, with no level in the gap. No negative state was found to be stable in the gap (though the crossing (0/−1) lies only 0.07 eV inside the conduction band).", "At a charge of 0, it has 3 Pt at 2.16 Å, where S had 3 Pt at 2.39 Å, and lies 0.4 Å off the site.", "These numbers aren't settled, and are only for information. With the Fermi level at the valence-band top, the formation energy came out at 5.21 eV at a charge of −2.", "With the Fermi level at the valence-band top, the formation energy is 3.20 eV at a charge of +2 and 3.57 eV at +1. By these runs those charges are never stable, and in a larger cell the defect may not keep them.", "The remaining notes are on the crystal's structure and ground state.", "The crystal lies 9 meV per atom above another structure of this formula, a measured one (COD 1541044) in space group P-3m1."], "on_the_method": {"known_error": "This sort of defect wasn't checked systematically, but donors' levels deeper than 0.1 eV were 0.4 eV from measured ones on average, and anion vacancies' 0.6 eV; formation energies were 0.5 eV off for Schottky and Frenkel pairs, nearly all in halides, and a like calculation of neutral oxygen vacancies was 0.8 eV off."}}, "run_times": {"this_property": ["Our DFT code, r²SCAN single point, 2 runs (3 atoms): 4 s (196 k-points) and 9 s (784 k-points) on 4 vCPUs.", "Our DFT code, r²SCAN single point with band energies, 2 runs (3 atoms, 196 k-points): 4 s (bands at 31 k-points) and 5 s (bands at 100 k-points) on 4 vCPUs (Intel Xeon).", "Our DFT code, HSE06 single point with band energies, 2 runs (3 atoms, 256 k-points): 11 s (bands at 1 k-point) and 16 s (bands at 4 k-points) on 16 vCPUs.", "Our DFT code, r²SCAN single point with band energies (3 atoms, 320 k-points, bands at 4 k-points): 4 s on 4 vCPUs (AMD EPYC).", "Our DFT code, r²SCAN DFPT Γ-point phonons, permittivity and Born charges with their ground state (3 atoms, 392 k-points, further k-points of its own for the field's response): 26 s on 4 vCPUs (Intel Xeon).", "pydefect, finite-size charge corrections, 16 runs: 2 to 3 s each on 4 vCPUs (AMD EPYC), summing to 37 s.", "Its runs, timed or not, include those on the perfect crystal, and any on an element, but not those behind its hull of competing phases."]}}